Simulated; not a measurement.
{"formula": "YZr4Zn5", "space_group": "P4/mmm", "property": "plasma frequency and Fermi velocity", "method": {"name": "r²SCAN", "program": "The DFT code and BoltzTraP2 26.3.1", "known_error": "In our tests on 28 metals, its plasma frequencies missed the measured ones by 13% in the median and were mostly too high, most of all in the magnets Fe and FeSn, at 1.7 and 2.6 times the measured."}, "notes": ["BoltzTraP2 interpolated the bands from 275 irreducible k-points. The sums over the Fermi surface are at 300 K, without spin–orbit coupling. The plasma frequency is Drude's, unscreened. All electrons are taken to have one mean free path λ, which isn't calculated. Correlations that make electrons heavier are left out."], "structure": {"cell": {"a": 3.369, "c": 16.828}, "sites": [["Y", "1a", 0, 0, 0], ["Zr", "2g", 0, 0, 0.2078], ["Zr", "2g", 0, 0, 0.4026], ["Zn", "1d", 0.5, 0.5, 0.5], ["Zn", "2h", 0.5, 0.5, 0.1137], ["Zn", "2h", 0.5, 0.5, 0.3054]], "relaxed_in": "r²SCAN", "starting_structure": "a calculated one from the Alexandria database"}, "values": {"plasma_frequency_eV": 2.14, "rms_fermi_velocity_1e5_m_per_s": 2.82, "resistivity_times_mean_free_path_1e-16_ohm_m2": 33.4, "lowest_plasma_frequency_eV": 1.44, "highest_plasma_frequency_eV": 2.42, "resistivity_times_mean_free_path_along_best_axis_1e-16_ohm_m2": 26.8, "resistivity_times_mean_free_path_along_worst_axis_1e-16_ohm_m2": 65.1}, "ground_state": {"method": "r²SCAN", "program": "dft", "energy_above_hull_meV_per_atom": 16, "magnetic_order": "none"}, "notes_on_the_results": {"notes": ["The plasma frequency is 2.42 eV in the ab plane and 1.44 along c, with a root mean square of 2.14. On their own k-mesh, these sums have 0.42 states per eV and atom at the Fermi level.", "The resistivity times λ is 26.8 × 10⁻¹⁶ Ω m² in the ab plane and 65.1 along c, with a harmonic mean of 33.4."]}, "run_times": {"this_property": ["r²SCAN single point with band energies (10 atoms, 256 k-points, bands at 56 k-points): 15 s on 4 vCPUs (AMD EPYC).", "r²SCAN single point with band energies, 4 runs (10 atoms, 256 k-points): from 8 s (bands at 128 k-points) to 15 s (bands at 320 k-points) on 16 vCPUs (AMD EPYC), summing to 47 s.", "BoltzTraP2, band interpolation and Boltzmann transport, 3 runs (10 atoms, 8 bands): from 2 s (56 irreducible k-points) to 2 s (275 irreducible k-points) on 4 vCPUs (AMD EPYC), summing to 6 s.", "Together these used 14 vCPU-minutes."]}}